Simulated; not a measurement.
{"formula": "Ag2BiF6", "space_group": "C2/m", "property": "orbital make-up of the electronic states", "method": {"name": "r²SCAN, with Löwdin's projections of the states", "program": "our DFT code", "known_error": "In our tests on 61 crystals, our DFT code and VASP agreed within 0.05 eV on a centre and 1 point on a share nine times in ten, but another choice of orbitals often changes a share by 10 to 60% of itself, and typically moves a centre by 0.1 eV, or by 0.3 for an early metal's d and 0.7 for a metal's p."}, "notes": ["Our DFT code projects the states on free atoms' orbitals, made orthogonal by Löwdin's method, and our own script averages over energy, so counts and shares are approximate.", "A shell's centre is the mean energy of the middle 80% of its filled states, over all its element's atoms, and its marks are the means around their 10% and 90% points. Its count includes its share of the bonds, so a formally empty shell has one too.", "What a shell has below the lowest energy that is counted, as in the 2s bands of N, O and F, is left out, so its count can be short.", "Energies are from the valence-band top, and states are counted down to −12 eV, or −17 for Bi 6s. A shell may have gaps between its marks, so its centre is a mean and needn't be a level. Weight in a distant band can pull a mark far out, and the centre too.", "The shares of the highest filled and the lowest empty state are means over any states that are degenerate with them. Those within 0.3 eV can differ, since a flatter band nearby can outweigh that state.", "The rest of the states lies in shells that aren't named, such as most elements' outer s, or in no orbital, as between the atoms. Most metals' empty p shells aren't projected on, so their neighbours' counts and shares take in part of that weight.", "These states are calculated without spin–orbit coupling, which would split Bi 6p.", "The remaining notes are on the crystal's structure and ground state.", "r²SCAN can choose the wrong magnetic order, or give one to a crystal that really has none."], "caution": "The crystal's structure or ground state is in some doubt; see the notes after the results.", "structure": {"cell": {"a": 12.197, "b": 4.108, "c": 7.295, "beta": 125.22}, "sites": [["Ag", "4i", 0.1752, 0, 0.6228], ["Bi", "2a", 0, 0, 0], ["F", "4i", 0.0265, 0, 0.7049], ["F", "4i", 0.2109, 0, 0.3397], ["F", "4i", 0.3804, 0, 0.9551]], "relaxed_in": "r²SCAN", "starting_structure": "a calculated one from the Alexandria database"}, "values": {"filled_shells": {"Ag 4d": {"electrons_per_atom": 9.6, "centre_eV": -1.6, "lower_mark_eV": -4.1, "upper_mark_eV": -0.5}, "Bi 6s": {"electrons_per_atom": 1.9, "centre_eV": -8.1, "lower_mark_eV": -9.9, "upper_mark_eV": -1.3}, "Bi 6p": {"electrons_per_atom": 0.9, "centre_eV": -4.77, "lower_mark_eV": -5.5, "upper_mark_eV": -2.2}, "F 2p": {"electrons_per_atom": 5.7, "centre_eV": -3.6, "lower_mark_eV": -5.1, "upper_mark_eV": -1.4}}, "shares_within_0.3_eV_of_the_valence_band_top_percent": {"Ag 4d": 71, "F 2p": 24, "Bi 6p": 1, "Bi 6s": 1, "the rest": 2}, "shares_within_0.3_eV_of_the_conduction_band_bottom_percent": {"Ag 4d": 66, "F 2p": 32, "Bi 6p": 1, "the rest": 1}, "shares_of_the_highest_filled_state_percent": {"Ag 4d": 68, "F 2p": 29, "Bi 6s": 1, "the rest": 2}, "shares_of_the_lowest_empty_state_percent": {"Ag 4d": 67, "F 2p": 30, "Bi 6p": 2, "the rest": 1}, "other_spins_edge_below_the_valence_band_top_eV": 0.3, "other_spins_edge_above_the_conduction_band_bottom_eV": 3.43, "top_and_bottom_have_opposite_spins": false}, "ground_state": {"method": "r²SCAN", "program": "our DFT code", "energy_above_hull_meV_per_atom": 70, "magnetic_order": "ferromagnetic", "kind_of_order_is_decided_in_this_method": false}, "notes_on_the_results": {"notes": ["The remaining notes are on the crystal's structure and ground state.", "The magnetic order is undecided, since the lowest states are too close to rank with confidence.", "The gap depends on the order: in r²SCAN and on the same k-points, another state, with opposed spins and no net moment, has a gap that is 0.11 eV wider.", "Without a U, the gap in r²SCAN of a compound with moments on an open d shell can be several times too narrow."]}, "run_times": {"this_property": ["Our DFT code, r²SCAN single point with density of states (9 atoms, 8×8×8 k-mesh, 16×16×16 k-mesh for the density of states, spin-polarised): 98 s on 16 vCPUs (AMD EPYC)."]}}